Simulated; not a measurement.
{"formula": "PdS2Cl6", "space_group": "P-1", "property": "Bader charges", "method": {"name": "r²SCAN+rVV10, with Bader's analysis of the density", "program": "our DFT code", "known_error": "In our tests on over 100 crystals, our DFT code's and VASP's mean charges of an element differed by 0.01 e in the median, and by about 0.3 e at most, in perchlorates, where our DFT code's match a calculation with all the electrons."}, "notes": ["Sites are numbered by element in the order of the structure's list, and are given only where an element's atoms differ by 0.05 e or more.", "A Bader charge is not an oxidation state: in a salt it's usually smaller, and in an alloy it also counts how the atoms share the space.", "Our own script averages the atoms' charges, and gives any maximum of the density on a bond between two like atoms of a non-metal or metalloid to those atoms."], "caution": "The crystal's structure or ground state is in some doubt; see the notes after the results.", "values": {"mean_charges_e": {"Pd": 0.58, "S": 0.53, "Cl": -0.27}, "charges_of_unlike_sites_e": {"Cl1": -0.17, "Cl2": -0.17, "Cl3": -0.47}, "mean_basin_volumes_Å3": {"Pd": 17.9, "S": 17.8, "Cl": 28.3}}, "structure": {"cell": {"a": 4.2, "b": 6.851, "c": 8.141, "alpha": 104.19, "beta": 98.56, "gamma": 92.92}, "sites": [["Pd", "1a", 0, 0, 0], ["S", "2i", 0.3184, 0.2354, 0.2194], ["Cl", "2i", 0.0907, 0.4904, 0.2154], ["Cl", "2i", 0.2529, 0.1934, 0.45], ["Cl", "2i", 0.3058, 0.1473, 0.8395]], "relaxed_in": "r²SCAN+rVV10", "starting_structure": "a measured one from the Crystallography Open Database"}, "ground_state": {"method": "r²SCAN+rVV10", "program": "our DFT code", "energy_above_hull_meV_per_atom": 4, "magnetic_order": "none"}, "notes_on_the_results": {"notes": ["The remaining notes are on the crystal's structure and ground state.", "In our tests on crystals of molecules, so narrow a gap in r²SCAN+rVV10 was typically 25 to 40% narrower than HSE06's."]}, "run_times": {"this_property": ["Our DFT code, r²SCAN+rVV10 single point with Bader charges (9 atoms, 180 k-points): 11 s on 16 vCPUs (AMD EPYC)."]}}